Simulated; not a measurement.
{"formula": "Pd2RuO6", "space_group": "P4_2/mnm", "property": "magnetic ground state among collinear orders", "method": {"name": "r²SCAN", "program": "dft", "known_error": "On oxides and halides that come out as metals without a U in our tests, it told rightly whether a magnet has a net moment or is an antiferromagnet in 25 of 44, and gave moments to 32 of 38 that have no magnetic order. Its competing phases and elements may have used any of our builds. Put on one zero, their energies agreed within 0.13 meV per atom in nine of ten, but about one magnetic run in fifty ended in another state."}, "notes": ["The moments are spins alone, and a site's is that within a sphere whose radius is about 0.4 of its atom's shortest bond. That holds only a third to three quarters of a 4d or 5d ion's spin.", "A label such as O1 counts that element's sites, in the structure's order.", "The polarisation is averaged over about 0.1 eV.", "Without a U, r²SCAN can turn an insulating oxide or halide with moments into a metal.", "r²SCAN can give a metal moments that are too large, or that the real one lacks, and can choose the wrong order."], "caution": "Some of these results are doubtful; see the notes after them.", "values": {"magnetic_order": "ferromagnetic", "kind_of_order_is_decided_in_this_method": false, "net_moment_μB_per_formula_unit": 1.94, "magnetisation_T": 0.24, "site_moments_μB": {"Pd": 0.04, "Ru": 0.95, "O1": 0.06, "O2": 0.1}, "spin_polarisation_at_fermi_level_percent": 70, "list_of_orders": [{"order": "parallel spins", "energy_meV_per_magnetic_atom": 0}, {"order": "spins opposed in all of the Ru–Ru pairs at 4.54 Å and half at 5.66 Å", "energy_meV_per_magnetic_atom": 3.7}, {"order": "spins opposed in half of the Ru–Ru pairs at 4.54 Å and half at 5.66 Å", "energy_meV_per_magnetic_atom": 4.1}, {"order": "spins opposed in none of the Ru–Ru pairs at 4.54 Å and half at 5.66 Å", "energy_meV_per_magnetic_atom": 6.5}]}, "structure": {"cell": {"a": 4.542, "c": 9.316}, "sites": [["Pd", "4e", 0, 0, 0.333], ["Ru", "2a", 0, 0, 0], ["O", "4f", 0.3022, 0.3022, 0], ["O", "8j", 0.3097, 0.3097, 0.3361]], "relaxed_in": "r²SCAN", "starting_structure": "a calculated one from the Alexandria database"}, "ground_state": {"method": "r²SCAN", "program": "dft", "energy_above_hull_meV_per_atom": 7}, "notes_on_the_results": {"notes": ["By their coarse meshes of k-points, the list's energies can be several meV off.", "The magnetic order is undecided, since the lowest states are too close to rank with confidence. One of them has opposed spins and no net moment, and the values are for another.", "This is the lowest state found from 12 collinear starts. The list's distances and energies, per Ru, are from rougher runs with fewer k-points, on the structure relaxed from parallel spins. With the full k-points, and relaxed only where that promised a gain, the best other state lies 3.3 meV per Ru higher. The list leaves out further states, from +10.0 up.", "The ground state leaves out spin–orbit coupling, which is strong on Ru, and can change or remove the moments, and with them the order and any gap."]}}